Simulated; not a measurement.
{"formula": "FeIn(AsO4)2", "space_group": "I-4m2", "property": "orbital make-up of the electronic states", "method": {"name": "r²SCAN+U (U = 2.5 eV on Fe), with Löwdin's projections of the states", "program": "our DFT code", "known_error": "In our tests on eleven compounds of Cr to Ni, VASP's U, which acts on other orbitals than our DFT code's, gave the d states 1 to 9 points more of the valence edge, in one made the lowest empty state another band's, and moved the d states' centre up by up to 0.4 eV and the anion's p down by up to 0.6 in the five where those were compared, while another choice of orbitals often changes a share by 10 to 60% of itself."}, "notes": ["Our DFT code projects the states on free atoms' orbitals, made orthogonal by Löwdin's method, and our own script averages over energy, so counts and shares are approximate.", "A shell's centre is the mean energy of the middle 80% of its filled states, over all its element's atoms, and its marks are the means around their 10% and 90% points. Its count includes its share of the bonds, so a formally empty shell has one too.", "What a shell has below the lowest energy that is counted, as in the 2s bands of N, O and F, is left out, so its count can be short.", "Energies are from the valence-band top, and states are counted down to −12 eV, or −17 for In 5s and As 4s. A shell may have gaps between its marks, so its centre is a mean and needn't be a level. Weight in a distant band can pull a mark far out, and the centre too.", "The U lowers the filled states of the shell that it acts on and raises the empty ones, so these figures depend on its size.", "The shares of the highest filled and the lowest empty state are means over any states that are degenerate with them. Those within 0.3 eV can differ, since a flatter band nearby can outweigh that state.", "The rest of the states lies in shells that aren't named, such as most elements' outer s, or in no orbital, as between the atoms. Most metals' empty p shells aren't projected on, so their neighbours' counts and shares take in part of that weight.", "These states are calculated without spin–orbit coupling, which would split In 5p.", "The remaining notes are on the crystal's structure and ground state.", "In our tests on oxides, the gap in r²SCAN with a U missed measured ones by 0.5 eV on average, and was about as often too wide as too narrow.", "r²SCAN+U can choose the wrong magnetic order, or give one to a crystal that really has none."], "values": {"filled_shells": {"Fe 3d": {"electrons_per_atom": 5.6, "centre_eV": -5.77, "lower_mark_eV": -6.8, "upper_mark_eV": -1.9}, "In 5s": {"electrons_per_atom": 0.5, "centre_eV": -5.46, "lower_mark_eV": -8.5, "upper_mark_eV": -2.4}, "In 5p": {"electrons_per_atom": 0.7, "centre_eV": -3.8, "lower_mark_eV": -7.1, "upper_mark_eV": -1.4}, "As 4s": {"electrons_per_atom": 0.5, "centre_eV": -8.34, "lower_mark_eV": -9.3, "upper_mark_eV": -5.7}, "As 4p": {"electrons_per_atom": 1.2, "centre_eV": -4.42, "lower_mark_eV": -6.1, "upper_mark_eV": -2.4}, "O 2p": {"electrons_per_atom": 5.0, "centre_eV": -2.21, "lower_mark_eV": -6.0, "upper_mark_eV": -0.4}}, "shares_within_0.3_eV_of_the_valence_band_top_percent": {"O 2p": 97, "Fe 3d": 2, "the rest": 2}, "shares_within_0.3_eV_of_the_conduction_band_bottom_percent": {"Fe 3d": 85, "O 2p": 11, "As 4p": 1, "the rest": 2}, "shares_of_the_highest_filled_state_percent": {"O 2p": 99, "the rest": 1}, "shares_of_the_lowest_empty_state_percent": {"Fe 3d": 90, "O 2p": 6, "As 4p": 2, "the rest": 1}}, "structure": {"cell": {"a": 6.682, "c": 6.151}, "sites": [["Fe", "2a", 0, 0, 0], ["In", "2c", 0, 0.5, 0.25], ["As", "2b", 0, 0, 0.5], ["As", "2d", 0, 0.5, 0.75], ["O", "8i", 0.1832, 0, 0.6878], ["O", "8i", 0.3087, 0, 0.0694]], "relaxed_in": "r²SCAN+U (U = 2.5 eV on Fe)", "starting_structure": "a calculated one from the Alexandria database"}, "ground_state": {"method": "r²SCAN+U", "program": "our DFT code", "energy_above_hull_meV_per_atom": 75, "magnetic_order": "antiferromagnetic"}, "run_times": {"this_property": ["Our DFT code, r²SCAN+U single point with density of states (24 atoms, 75 k-points, 726-point k-mesh for the density of states, spin-polarised): 2.0 min on 16 vCPUs (AMD EPYC)."]}}